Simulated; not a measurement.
{"formula": "Sr2CaAl2As4", "space_group": "C2/m", "property": "band gap under pressure", "method": {"name": "r²SCAN+rVV10, from cells of slightly less and more volume with the shape and atoms relaxed, at 0 K", "program": "dft", "known_error": "In our tests of r²SCAN on nine mostly stiff crystals without moments, the gap's dE/d ln V was on average 1.0 eV from the measured one and its dE/dP 7 meV per GPa, though a soft crystal's error per GPa can be many times that."}, "caution": "The crystal's structure or ground state is in some doubt; see the notes after the results.", "values": {"gap_slope_with_pressure_meV_per_GPa": -47.1, "gap_slope_with_log_volume_eV": 2.32, "least_direct_gap_slope_with_log_volume_eV": 2.21, "hydrostatic_bulk_modulus_GPa": 49.3}, "structure": {"cell": {"a": 15.612, "b": 4.059, "c": 7.527, "beta": 109.82}, "sites": [["Sr", "4i", 0.1222, 0, 0.5422], ["Ca", "2a", 0, 0, 0], ["Al", "4i", 0.3291, 0, 0.0195], ["As", "4i", 0.2133, 0, 0.1954], ["As", "4i", 0.4751, 0, 0.2601]], "relaxed_in": "r²SCAN+rVV10", "starting_structure": "a calculated one from the Alexandria database"}, "ground_state": {"method": "r²SCAN+rVV10", "program": "dft", "energy_above_hull_meV_per_atom": 42, "band_gap_eV": 0.53, "magnetic_order": "none"}, "notes_on_the_results": {"notes": ["With 2% less and more volume (steps of 0.02 in ln V), and the shape and atoms relaxed, the pressure changes by +1.03 and −0.94 GPa, which is a bulk modulus of 49.3 GPa. Each 1% of volume changes a by 0.40%, b by 0.27% and c by 0.37%, and the angles too.", "The r²SCAN+rVV10 gap changes by −48 meV when squeezed and by +45 meV when stretched, so dE/d ln V is 2.32 eV and dE/dP is −47.1 meV per GPa.", "The least direct gap changes by −45 meV when squeezed and by +43 meV when stretched, so its dE/d ln V is 2.21 eV and its dE/dP is −44.8 meV per GPa.", "The remaining notes are on the crystal's structure and ground state.", "At its size, the gap in r²SCAN+rVV10 is typically 20 to 40% too narrow, by our tests, and can be under half the real one."]}, "run_times": {"this_property": ["r²SCAN+rVV10 relaxation in a fixed cell, 7 runs (9 atoms, 200 k-points): from 8 s (1 step) to 20 s (5 steps) on 16 vCPUs, summing to 1.9 min.", "r²SCAN+rVV10 single point with band energies, 3 runs (9 atoms): from 6 s to 9 s (both of those: 108 k-points, bands at 45 k-points) on 16 vCPUs (AMD EPYC), summing to 22 s.", "Together these used 36 vCPU-minutes."]}}